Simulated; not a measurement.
{"formula": "WMoCr", "space_group": "I4mm", "property": "Bader charges", "method": {"name": "r²SCAN, with Bader's analysis of the density", "program": "our DFT code", "known_error": "In our tests on over 100 crystals, our DFT code's and VASP's mean charges of an element differed by 0.01 e in the median, and by about 0.3 e at most, in perchlorates, where our DFT code's match a calculation with all the electrons."}, "notes": ["A Bader charge is not an oxidation state: in a salt it's usually smaller, and in an alloy it also counts how the atoms share the space.", "Our own script averages the atoms' charges, and gives any maximum of the density on a bond between two like atoms of a non-metal or metalloid to those atoms.", "Electrons between the atoms, as in an electride, count as an atom's unless the density has a maximum there.", "The values leave out spin–orbit coupling.", "The remaining notes are on the crystal's structure and ground state.", "r²SCAN puts the magnetic metals Cr, Fe and Co too low in energy beside many of their compounds, so one that has been made can seem unstable, most of all where that element is among its competing phases."], "caution": "The crystal's structure or ground state is in some doubt; see the notes after the results.", "structure": {"cell": {"a": 3.07, "c": 9.19}, "sites": [["W", "2a", 0, 0, 0], ["Mo", "2a", 0, 0, 0.326], ["Cr", "2a", 0, 0, 0.6629]], "relaxed_in": "r²SCAN", "starting_structure": "a calculated one from the Alexandria database"}, "values": {"mean_charges_e": {"W": -0.22, "Mo": -0.04, "Cr": 0.26}, "mean_basin_volumes_Å3": {"W": 16.7, "Mo": 15.3, "Cr": 11.2}}, "ground_state": {"method": "r²SCAN", "program": "our DFT code", "energy_above_hull_meV_per_atom": 156, "magnetic_order": "antiferromagnetic", "kind_of_order_is_decided_in_this_method": false}, "notes_on_the_results": {"notes": ["The remaining notes are on the crystal's structure and ground state.", "The magnetic order is undecided, since the lowest states are too close to rank with confidence. DFT often gives a metal weak moments that the real one lacks, so this one's may not be real."]}, "run_times": {"this_property": ["Our DFT code, r²SCAN single point with Bader charges (6 atoms, 1,014 k-points, spin-polarised): 1.9 min on 4 vCPUs (Intel Xeon)."]}}